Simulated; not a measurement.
{"formula": "RbNa3Zn2Sn2", "space_group": "Pm", "property": "relaxed structure and formation energy", "method": {"name": "r²SCAN", "program": "dft", "known_error": "On alloys and other crystals with few anions or none in our tests, it missed measured formation enthalpies by 0.05 eV per atom and volumes by 1.5% on average. Its competing phases and elements may have used any of our builds. Put on one zero, their energies agreed within 0.13 meV per atom in nine of ten, but about one magnetic run in fifty ended in another state."}, "notes": ["The values with spin–orbit coupling rest on a further run, with no atom moved. All the others leave it out.", "The hull is built from a list of measured and predicted phases of these elements, in the same method. Most of those were relaxed by a learned potential and then loosely by DFT, which in a few left the potential's cell as it was.", "A label such as Na1 counts that element's sites, in the structure's order.", "The formation energy is relative to bcc Rb, bcc Na, hcp Zn and grey Sn.", "Our list of phases has no other structure of this formula, so none was compared."], "caution": "Some of these results are doubtful; see the notes after them.", "structure": {"cell": {"a": 6.106, "b": 5.745, "c": 7.044, "beta": 104.14}, "sites": [["Rb", "1a", 0, 0, 0], ["Na", "1a", 0.3743, 0, 0.6638], ["Na", "1b", 0.109, 0.5, 0.3702], ["Na", "1b", 0.7527, 0.5, 0.6799], ["Zn", "2c", 0.5709, 0.2541, 0.1889], ["Sn", "1a", 0.8118, 0, 0.4675], ["Sn", "1b", 0.3352, 0.5, 0.9047]], "relaxed_in": "r²SCAN", "before_relaxation": {"source": "a calculated one from the Open Quantum Materials Database", "space_group": "Pm", "cell": {"a": 6.273, "b": 5.86, "c": 6.827, "beta": 104.22}, "sites": [["Rb", "1a", 0, 0, 0], ["Na", "1a", 0.3643, 0, 0.6502], ["Na", "1b", 0.0742, 0.5, 0.3669], ["Na", "1b", 0.7118, 0.5, 0.6791], ["Zn", "2c", 0.5525, 0.2532, 0.1731], ["Sn", "1a", 0.7981, 0, 0.462], ["Sn", "1b", 0.2928, 0.5, 0.8906]]}}, "values": {"formation_energy_eV_per_atom": -0.181, "energy_above_hull_meV_per_atom": 60, "cohesive_energy_eV_per_atom": 1.86, "band_gap_eV": 0.09, "gap_is_direct": false, "least_direct_gap_eV": 0.39, "density_g_per_cm3": 3.62, "volume_Å3_per_atom": 29.95, "magnetic_order": "none", "formation_energy_with_spin_orbit_eV_per_atom": -0.182, "band_gap_with_spin_orbit_eV": 0.09, "least_direct_gap_with_spin_orbit_eV": 0.4, "dimensions_of_bonding": 3, "is_polar": true, "nearest_neighbours_Å": {"Zn–Sn": 2.58, "Na–Sn": 3.29, "Na–Na": 3.44, "Rb–Zn": 3.53}, "neighbours": {"Rb": "4 Zn (2 at 3.53 and 2 at 3.71 Å), 4 Sn (1 at 3.64, 2 at 3.68 and 1 at 3.74 Å) and 6 Na at 3.67 to 3.97 Å", "Na1 and Na3": "4 Sn at 3.29 to 3.52 Å, 4 Na at 3.44 to 4.00 Å, 2 Rb at 3.67 to 3.97 Å and 2 Zn at 3.65 to 3.88 Å", "Na2": "4 Na (1 at 3.44, 2 at 3.68 and 1 at 4.00 Å), 4 Zn (2 at 3.52 and 2 at 3.65 Å), 4 Sn (2 at 3.55, 1 at 3.68 and 1 at 3.86 Å) and 2 Rb at 3.83 Å", "Zn": "2 Sn at 2.58 and 2.60 Å, 2 Zn at 2.83 and 2.92 Å, 3 Na (1 at 3.52 and 2 at 3.65 Å) and 2 Rb at 3.53 and 3.71 Å", "Sn1 and Sn2": "2 Zn at 2.58 to 2.60 Å (66 to 68° apart), 6 Na at 3.29 to 3.86 Å and 2 Rb at 3.64 to 3.74 Å"}, "lowest_mixture_of_other_formulas": [{"formula": "Na6ZnSn2", "space_group": "C2/m", "share_of_atoms": 0.478, "formation_energy_eV_per_atom": -0.227, "structure_is_from": "the Materials Project"}, {"formula": "Rb7NaSn8", "space_group": "Pa-3", "share_of_atoms": 0.286, "formation_energy_eV_per_atom": -0.377, "structure_is_by_analogy": true}, {"formula": "Na3Zn16", "space_group": "P4/nnc", "share_of_atoms": 0.233, "formation_energy_eV_per_atom": -0.101, "structure_is_by_analogy": true}, {"formula": "Na2ZnSn", "space_group": "P6_3/mmc", "share_of_atoms": 0.004, "formation_energy_eV_per_atom": -0.236, "structure_is_by_analogy": true}], "energy_above_that_mixture_meV_per_atom": 60}, "notes_on_the_results": {"notes": ["DFT reaches this structure both by itself and after a learned potential has taken the relaxation's first steps. No distortion of lower symmetry was looked for, except any that an order of spins or orbitals brings, so the crystal may be unstable against one.", "With a gap as narrow as this crystal's, r²SCAN can put the wrong valley lowest, as it does in Ge.", "No moments survive from a start with parallel spins.", "The band gap is indirect, from a point near k = (0.5, 0.07, −0.5) to a point near k = (0.1, 0, 0.05). The least direct gap lies at Γ. Here k is in the reciprocal axes of the conventional cell.", "In r²SCAN, a gap as narrow as this crystal's is often half the real one, or less."]}, "run_times": {"relaxation_and_ground_state": ["The learned potential PET-MAD, first guess at the structure, which DFT may not use (8 atoms): 10 s on 4 vCPUs (AMD EPYC).", "r²SCAN single point, 9 runs (8 atoms): from 13 s (54 k-points, light settings) to 47 s (160 k-points) on 4 vCPUs (Intel Xeon), summing to 4.5 min.", "r²SCAN relaxation, 2 runs (8 atoms, 160 k-points): 17 s (5 steps) and 22 s (6 steps) on 16 vCPUs (Intel Xeon).", "r²SCAN relaxation (8 atoms, 36 k-points, 4 steps): 22 s on 4 vCPUs (Intel Xeon).", "r²SCAN single point with band energies (8 atoms, 96 k-points, bands at 181 k-points): 17 s on 16 vCPUs (Intel Xeon).", "r²SCAN single point with band energies, 3 runs (8 atoms, 96 k-points): from 22 s (bands at 10 k-points) to 37 s (bands at 50 k-points) on 4 vCPUs (Intel Xeon), summing to 89 s.", "r²SCAN+SOC single point with band energies (8 atoms, 54 k-points, bands at 16 k-points): 17 s on 16 vCPUs (Intel Xeon).", "Together these used 46 vCPU-minutes."]}}